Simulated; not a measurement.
{"formula": "La7Zn", "space_group": "Fm-3m", "property": "Bader charges", "method": {"name": "r²SCAN, with Bader's analysis of the density", "program": "our DFT code", "known_error": "In our tests on over 100 crystals, our DFT code's and VASP's mean charges of an element differed by 0.01 e in the median, and by about 0.3 e at most, in perchlorates, where our DFT code's match a calculation with all the electrons."}, "notes": ["Sites are numbered by element in the order of the structure's list, and are given only where an element's atoms differ by 0.05 e or more.", "A Bader charge is not an oxidation state: in a salt it's usually smaller, and in an alloy it also counts how the atoms share the space.", "Our own script averages the atoms' charges, and gives any maximum of the density on a bond between two like atoms of a non-metal or metalloid to those atoms.", "Electrons between the atoms, as in an electride, count as an atom's unless the density has a maximum there."], "structure": {"cell": {"a": 10.183}, "sites": [["La", "4a", 0, 0, 0], ["La", "24d", 0, 0.25, 0.25], ["Zn", "4b", 0.5, 0.5, 0.5]], "relaxed_in": "r²SCAN", "starting_structure": "a calculated one from the Alexandria database"}, "values": {"mean_charges_e": {"La": 0.18, "Zn": -1.23}, "charges_of_unlike_sites_e": {"La1": -0.23, "La2": 0.24}, "mean_basin_volumes_Å3": {"La": 32.9, "Zn": 33.6}}, "ground_state": {"method": "r²SCAN", "program": "our DFT code", "energy_above_hull_meV_per_atom": 75, "magnetic_order": "none"}, "run_times": {"this_property": ["Our DFT code, r²SCAN single point with Bader charges (8 atoms, 7×7×7 k-mesh): 12 s on 4 vCPUs (AMD EPYC)."]}}